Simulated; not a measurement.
{"formula": "Ir2FeGa", "space_group": "P4/mmm", "property": "electric field gradients and quadrupole couplings", "method": {"name": "r²SCAN", "program": "dft", "known_error": "These runs use the DFT code's usual PAW data, as the ground state did."}, "notes": ["The gradients are for atoms at rest. Vzz is the tensor's principal value of largest size. A coupling is the size of eQVzz/h, for the isotope's tabulated quadrupole moment Q (Stone, IAEA, INDC(NDS)-0833, 2021).", "Spin–orbit coupling is left out, which can move the gradients at and beside Ir. In our tests it moved some heavy elements' by next to nothing, and Bi's in Bi₂Se₃ by over half.", "The gradients are those of the magnetic state, whose order, uneven filling of the orbitals or slight distortion can give a site a gradient or an asymmetry that the structure's symmetry forbids. Where it makes a site's atoms differ, the largest is given. An NQR line leaves out the hyperfine field of that order, which would split it.", "The remaining notes are on the crystal's structure and ground state.", "r²SCAN puts the magnetic metals Cr, Fe and Co too low in energy beside many of their compounds, so one that has been made can seem unstable, most of all where that element is among its competing phases.", "r²SCAN can give a metal moments that are too large, or that the real one lacks, and can choose the wrong order."], "caution": "Some of these results are doubtful; see the notes after them.", "structure": {"cell": {"a": 3.021, "c": 5.994}, "sites": [["Ir", "2g", 0, 0, 0.2502], ["Fe", "1c", 0.5, 0.5, 0], ["Ga", "1d", 0.5, 0.5, 0.5]], "relaxed_in": "r²SCAN", "starting_structure": "a calculated one from the Open Quantum Materials Database"}, "values": {"sites": {"Ir": {"Vzz_1e21_V_per_m2": -2.46, "asymmetry": 0.0, "Vzz_axis": "along c", "isotope": "191Ir", "quadrupole_coupling_size_MHz": 48.5, "highest_NQR_line_MHz": 24.2}, "Fe": {"Vzz_1e21_V_per_m2": -0.32, "asymmetry": 0.0}, "Ga": {"Vzz_1e21_V_per_m2": -1.98, "asymmetry": 0.0, "isotope": "69Ga", "quadrupole_coupling_size_MHz": 8.18, "highest_NQR_line_MHz": 4.09}}}, "ground_state": {"method": "r²SCAN", "program": "dft", "energy_above_hull_meV_per_atom": 22, "magnetic_order": "ferromagnetic"}, "notes_on_the_results": {"notes": ["By Löwdin's projections in the DFT code, Ir's d orbitals hold 8.15 electrons, and dxy + dx²−y² − (dxz + dyz)/2 − dz² is −0.01, with z along the axis of Vzz. These counts move charge from anions to cations, so they compare only between sites with like neighbours, and to about 0.03 electron. A positive imbalance makes Vzz more positive, but uneven p orbitals, which aren't counted, often outweigh it.", "The gradient at Ir is less sure than the known error says.", "At Fe and Ga, a coarser mesh of k-points may change the gradient by up to a quarter, or by 0.04 × 10²¹ V/m² where it is small.", "The remaining notes are on the crystal's structure and ground state.", "The crystal lies 22 meV per atom above another structure of this formula, one from the Materials Project in space group Fm-3m."]}, "run_times": {"this_property": ["r²SCAN single point with electric field gradients (4 atoms, 17,576 k-points, spin-polarised): 61 s on 16 vCPUs (Intel Xeon).", "r²SCAN single point with electric field gradients on a coarser k-mesh as a check (4 atoms, 7,056 k-points, spin-polarised): 4.3 min on 4 vCPUs (Intel Xeon).", "r²SCAN single point (4 atoms, 3,872 k-points, spin-polarised): 1.7 min on 4 vCPUs (Intel Xeon).", "Together these used 40 vCPU-minutes."]}}